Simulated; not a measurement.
{"formula": "Fr2K5O2Br3", "space_group": "I4/mmm", "property": "relaxed structure and formation energy", "method": {"name": "r²SCAN+rVV10", "program": "dft", "known_error": "On compounds with a large volume per atom in our tests, it missed measured formation enthalpies by 0.06 eV per atom and volumes by 1.7% on average."}, "notes": ["The values with spin–orbit coupling rest on a further run, with no atom moved. All the others leave it out.", "The hull is built from a list of measured and predicted phases of these elements, in the same method. Most of those were relaxed by a learned potential and then loosely by DFT, which in a few left the potential's cell as it was.", "A label such as K1 counts that element's sites, in the structure's order.", "Our list of phases has no other structure of this formula, so none was compared.", "Nearly all the compounds of Fr from which the hull is built are copies of like elements' compounds, so a missing competing phase is likelier than usual.", "Francium has no stable isotope, so this crystal is radioactive.", "The gap in r²SCAN+rVV10 is typically 20 to 30% too narrow, by our tests."], "structure": {"cell": {"a": 5.224, "c": 28.087}, "sites": [["Fr", "4e", 0, 0, 0.1912], ["K", "2a", 0, 0, 0], ["K", "8g", 0, 0.5, 0.0896], ["O", "4e", 0, 0, 0.0923], ["Br", "2b", 0, 0, 0.5], ["Br", "4e", 0, 0, 0.3323]], "relaxed_in": "r²SCAN+rVV10", "before_relaxation": {"source": "a guess, made by putting other elements into another crystal's structure, with its cell estimated from like compounds, by learned potentials and a fit to DFT's volumes", "space_group": "I4/mmm", "cell": {"a": 5.294, "c": 28.655}, "sites": [["Fr", "4e", 0, 0, 0.1903], ["K", "2a", 0, 0, 0], ["K", "8g", 0, 0.5, 0.0904], ["O", "4e", 0, 0, 0.0924], ["Br", "2b", 0, 0, 0.5], ["Br", "4e", 0, 0, 0.3291]]}}, "values": {"formation_energy_eV_per_atom": -1.607, "energy_above_hull_meV_per_atom": 0, "band_gap_eV": 1.31, "gap_is_direct": true, "least_direct_gap_eV": 1.31, "density_g_per_cm3": 3.96, "volume_Å3_per_atom": 31.94, "magnetic_order": "none", "formation_energy_with_spin_orbit_eV_per_atom": -1.608, "band_gap_with_spin_orbit_eV": 1.3, "least_direct_gap_with_spin_orbit_eV": 1.3, "dimensions_of_bonding": 3, "is_polar": false, "nearest_neighbours_Å": {"K–O": 2.59, "Fr–O": 2.78, "K–Br": 3.41}, "neighbours": {"Fr": "1 O at 2.78 Å, 5 Br (4 at 3.75 and 1 at 3.96 Å) and 4 K at 3.87 Å [FrOBr₅ octahedron, uneven bonds, angles 80 to 100°]", "K1": "2 O at 2.59 Å (180° apart), 8 K at 3.63 Å and 4 Br at 3.69 Å [KO₂Br₄ octahedron, uneven bonds]", "K2": "2 O at 2.61 Å (177° apart), 4 Br (2 at 3.41 and 2 at 3.63 Å) and 6 K (2 at 3.63 and 4 at 3.69 Å) [KO₂Br₄ octahedron, angles 84 to 100°]", "O": "5 K (1 at 2.59 and 4 at 2.61 Å) and 1 Fr at 2.78 Å", "Br1": "12 K (8 at 3.63 and 4 at 3.69 Å)", "Br2": "4 K at 3.41 Å and 5 Fr (4 at 3.75 and 1 at 3.96 Å)"}, "lowest_mixture_of_other_formulas": [{"formula": "K2O", "space_group": "Fm-3m", "share_of_atoms": 0.438, "formation_energy_eV_per_atom": -1.214, "structure_is_from": "the Materials Project"}, {"formula": "FrBr", "space_group": "Pm-3m", "share_of_atoms": 0.333, "formation_energy_eV_per_atom": -1.992, "structure_is_by_analogy": true}, {"formula": "K6OBr4", "space_group": "R-3c", "share_of_atoms": 0.229, "formation_energy_eV_per_atom": -1.779, "structure_is_by_analogy": true}], "energy_above_that_mixture_meV_per_atom": -4}, "notes_on_the_results": {"notes": ["DFT reaches this structure both by itself and after a learned potential has taken the relaxation's first steps. No distortion of lower symmetry was looked for, except any that an order of spins or orbitals brings, so the crystal may be unstable against one.", "The formation energy is relative to bcc Fr (a calculated form, as the solid has never been made), bcc K, O₂ molecules and solid Br₂.", "The relaxed crystal is itself among the listed phases, one built by analogy with a form of Cs₂K₅O₂Br₃.", "No moments survive from a start with parallel spins.", "The band gap is direct, at Γ."]}, "run_times": {"relaxation_and_ground_state": ["The learned potential PET-MAD, first guess at the structure, which DFT may not use (12 atoms): 18 s on 4 vCPUs (AMD EPYC).", "r²SCAN+rVV10 single point, 4 runs (12 atoms): from 27 s (25 k-points) to 64 s (25 k-points, spin-polarised) on 4 vCPUs (Intel Xeon), summing to 3.1 min.", "r²SCAN+rVV10 relaxation, 2 runs (12 atoms, 25 k-points): 1.8 min (5 steps) and 2.0 min (6 steps) on 4 vCPUs (Intel Xeon).", "r²SCAN+rVV10 single point with band energies, 2 runs (12 atoms, 25 k-points): 25 s (bands at 3 k-points) and 41 s (bands at 29 k-points) on 4 vCPUs (Intel Xeon).", "r²SCAN+rVV10+SOC single point with band energies (12 atoms, 25 k-points, bands at 7 k-points): 35 s on 16 vCPUs (Intel Xeon).", "Together these used 42 vCPU-minutes."]}}